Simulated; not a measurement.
{"material": "amorphous In₃₇Hf₂₅Ga₂₀Zn₁₈ oxide", "nominal_atomic_percent": {"Ga": 7.89, "Hf": 9.86, "In": 14.6, "O": 60.55, "Zn": 7.1}, "how_its_cells_were_made": "The learned potential PET-MAD-S 1.6 cooled 6 melts of about 99 atoms (starting temperature 3900 to 4500 K) at 85 to 98 K/ps, with its pressure corrected to DFT's, to 45% of their starting temperature, and then to 300 K in a few ps. VASP, in r²SCAN+rVV10 without spin, then relaxed each glass's atoms and volume at 0 K. Springs kept the hot anions from pairing. So fast a quench leaves more disorder than a real glass has, and the composition may really crystallise or unmix.", "cell": "Number 1 of 6. One cell's values scatter about the glass's.", "atoms_in_the_cell": {"Ga": 8, "Hf": 10, "In": 14, "O": 60, "Zn": 7}, "structure": {"method": "A learned potential's quench, last relaxed in r²SCAN+rVV10 by our DFT code.", "cubic_cell_side_angstrom": 10.791, "positions_angstrom": {"Ga": [[8.47, 7.06, 1.71], [0.06, 9.37, 2.12], [3.04, 1.88, 3.9], [2.28, 2.4, 8.56], [6.98, 4.86, 6.74], [5.31, 4.27, 3.89], [7.79, 6.61, 4.38], [4.15, 10.76, 8.59]], "Hf": [[0.72, 1.39, 1.28], [2.0, 4.51, 5.83], [2.29, 7.86, 7.88], [5.99, 4.57, 0.95], [3.17, 9.27, 2.91], [0.44, 7.44, 5.05], [8.66, 10.58, 0.33], [7.39, 0.22, 7.71], [3.13, 3.62, 0.76], [8.41, 2.88, 9.18]], "In": [[7.41, 2.18, 3.89], [2.76, 6.1, 2.92], [1.7, 10.65, 6.02], [10.37, 2.18, 6.09], [5.29, 2.51, 6.63], [4.86, 6.93, 5.42], [5.79, 8.46, 10.14], [10.79, 5.3, 8.07], [10.6, 10.71, 8.52], [8.3, 7.87, 7.25], [10.2, 4.28, 3.42], [6.37, 9.51, 2.84], [8.07, 5.99, 9.73], [10.78, 7.68, 10.31]], "O": [[0.95, 5.52, 4.09], [6.81, 9.72, 0.73], [2.27, 7.88, 4.11], [7.59, 0.19, 3.66], [8.06, 1.56, 10.6], [6.78, 3.65, 5.33], [2.48, 4.07, 7.77], [10.71, 0.53, 10.48], [7.76, 8.07, 3.2], [9.41, 8.62, 0.96], [6.02, 0.57, 6.2], [3.51, 0.14, 10.3], [9.34, 6.94, 5.56], [4.23, 4.63, 2.28], [1.36, 6.35, 6.65], [0.95, 8.77, 6.51], [1.9, 2.57, 10.36], [10.43, 8.79, 3.78], [9.68, 7.03, 8.59], [3.61, 5.26, 4.8], [8.82, 5.75, 3.05], [1.18, 1.26, 7.58], [7.33, 4.14, 10.37], [6.01, 6.0, 3.88], [4.64, 10.54, 2.27], [3.77, 7.67, 1.82], [6.64, 3.57, 2.57], [1.11, 9.18, 9.14], [4.64, 2.58, 4.47], [2.55, 2.24, 2.16], [10.62, 0.32, 5.33], [4.94, 2.76, 0.46], [10.25, 3.85, 9.48], [8.33, 4.71, 7.92], [9.24, 1.42, 7.78], [3.95, 6.94, 7.28], [5.88, 10.16, 8.77], [6.89, 6.66, 6.14], [9.9, 0.26, 1.99], [3.71, 8.18, 9.73], [6.87, 6.55, 0.76], [9.63, 6.09, 0.42], [3.89, 1.69, 7.98], [1.87, 5.26, 1.11], [4.88, 8.78, 4.36], [1.54, 6.49, 9.31], [10.68, 3.16, 1.73], [1.68, 10.53, 2.2], [0.02, 4.14, 6.35], [1.28, 8.33, 1.06], [4.27, 5.14, 10.42], [8.23, 9.71, 6.37], [8.7, 9.92, 9.15], [9.33, 2.73, 4.36], [1.79, 2.69, 5.0], [3.35, 9.76, 7.21], [6.88, 2.18, 8.06], [6.89, 7.39, 8.79], [5.28, 4.49, 7.28], [3.1, 0.11, 4.53]], "Zn": [[2.38, 9.48, 10.68], [3.02, 6.71, 0.09], [4.69, 10.19, 5.65], [4.08, 5.29, 8.48], [4.76, 0.92, 0.79], [0.11, 4.56, 0.38], [9.12, 10.11, 4.58]]}}, "density": {"method": "The volume that VASP's r²SCAN+rVV10 gave after the learned potential's quench.", "known_error": "It was 4% from the measured density (root mean square) in 45 oxide glasses and dense films.", "g_per_cm3": 7.09}, "thermal_conductivity": {"method": "Calculated by the harmonic theory of Allen and Feldman, in r²SCAN+rVV10 without spin, by our plane-wave PAW DFT code. That relaxed the cell's atoms again at its volume, to 0.003 eV/Å, and found its force constants by perturbation theory, at 500 eV and Γ. They were interpolated to 4×4×4 wavevectors, with the long-ranged forces of the Born charges. A mode's diffusivity sums its couplings to the others by the heat flux, and we gave that sum's delta function a Gaussian's standard deviation of 1 meV, which is four spacings of the lower half of the modes. The modes have Bose–Einstein statistics, and the structure is frozen at every temperature. Anharmonicity, the long free paths of sound waves, any electrons' heat and a film's interfaces are left out.", "known_error": "It usually reads low, and it failed its check on films. For about 55 bulk oxide glasses at room temperature, it gave a median 0.8 of the measured value, and 0.65 to 1.1 for eight in ten. About a quarter of those were measured as diffusivities, which we multiplied by our own heat capacities. For 19 oxide and nitride films the median was 0.8 too, but that range was 0.5 to 1.6, and it predicted the changes between one laboratory's films no better than assuming none. In–Zn and In–Ga–Zn oxides read 0.45 to 0.75, and no oxide of Hf or Zr could be checked. Other temperatures are nearly unchecked, and the cold values can be much lower still, as Si₃N₄'s was at 100 K.", "cautions": ["Some of these results are doubtful; see the notes after them."], "at_300_k_w_per_m_k": 0.8, "along_x_y_and_z_at_300_k_w_per_m_k": [0.757, 0.824, 0.818], "by_temperature_w_per_m_k": {"100 K": 0.44, "150 K": 0.581, "200 K": 0.681, "250 K": 0.751, "300 K": 0.8, "400 K": 0.859, "500 K": 0.892, "600 K": 0.912}, "notes_on_the_results": {"cautions": ["In this cell, some interpolated modes away from Γ are imaginary, and are left out."]}}, "dielectric_response": {"method": "Perturbation theory in r²SCAN+rVV10 by our DFT code, on a shifted 2×2×2 mesh, with the ions' part from the harmonic modes at Γ. One soft mode can dominate that part in a cell.", "known_error": "These weren't themselves checked against measurements. In 356 oxide cells both constants were a median 2% above those of a method in VASP, whose static constant erred by about 25% against measured oxides. That one was 1.6 to 1.8 times too high for five of nine films with much La or Zr, and only 0.4 to 0.6 of the four highest measured constants, those of Nb₂O₅, SrTa₂O₆, LaLuO₃ and a bismuth borate.", "electronic_dielectric_constant": 4.13, "static_dielectric_constant": 17.0, "mean_born_charges_e": {"Ga": 3.01, "Hf": 4.9, "In": 3.26, "O": -2.23, "Zn": 2.18}}, "run_times": ["r²SCAN+rVV10 relaxation, perturbation theory with a field and Allen–Feldman sums in our DFT code (99 atoms): 740 s on 16 vCPUs (AMD EPYC)."]}